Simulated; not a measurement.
{"material": "amorphous Si₇₄Te₂₆ oxide", "family": "optical oxide films and glasses", "design": {"base": "Si", "second": "Te", "second_percent": 26, "third": null, "third_percent": 0, "fourth": null, "fourth_percent": 0}, "nominal_atomic_percent": {"O": 66.67, "Si": 24.67, "Te": 8.67}, "method": "One cell of this glass, which learned potentials quenched from the melt and DFT then relaxed. One cell's values scatter about the glass's. Springs kept the hot anions from pairing. So fast a quench leaves more disorder than a real glass has, and the composition may really crystallise or unmix. VASP then calculated the cells in r²SCAN+rVV10 at one k-point, without spin. A cell counts as relaxed if no force is over 0.15 eV/Å. A learned potential proposes how the ions follow a strain or a field, and directions in which it slides are pinned. That can leave one cell's modulus a fifth too high. The moduli are Voigt's averages, an upper bound. Neighbours are counted within 1.32 times the cation's usual distance to its three nearest anions, and their means are over the cations. The mean bond length averages each kind of bond's median. The formation energy is from the elements' crystals and molecules, whose runs had their own cutoff and k-meshes, with no correction. The electrons' responses are plain r²SCAN's. The spectrum is of independent electrons on a finer mesh, with the empty bands raised by HSE06's shift. Tauc's line is fitted where α is 30,000 to 200,000 per cm, and no gap is given where it ends well below the cells' lowest transitions. The index is at 633 nm, from ε∞ in a finite field, with that spectrum's dispersion.", "check_against_measurements": {"summary": "Against measurements on dense films and bulk glasses of oxides and oxynitrides, this method's mean error, and its root-mean-square error in a change, were: density 1% low and 5% (45 cases); Young's modulus 18% low and 21% (29 cases); index 1% high and 3% (34 cases); dielectric constant κ 3% low and 37% (76 cases); Tauc gap 13% low and 23% (31 cases, and 1 with no value). Over amorphous materials of all sorts, they were 1% high and 2% for 50 bond lengths, and 1% high and 13% for 53 coordination numbers. No formation energy or thermal conductivity was compared.", "properties": {"density": {"bar": "met", "least_change_taken_as_resolved": "12%"}, "Young's modulus": {"bar": "missed, with an error in a change of 21% (23% among films), against a bar of 11% and 64% for predicting no change", "least_change_taken_as_resolved": "26%"}, "refractive index": {"bar": "missed, with an error in a change of 4.1% among films, against a bar of 3.5% and 19% for predicting no change", "least_change_taken_as_resolved": "7%"}, "dielectric constant κ": {"bar": "missed, with an error in a change of 37% (45% among films), against a bar of 15% and 90% for predicting no change", "least_change_taken_as_resolved": "57%"}, "Tauc gap": {"bar": "missed, with an error in a change of 23%, against a bar of 9% and 39% for predicting no change", "least_change_taken_as_resolved": "26%"}, "mean bond length": {"bar": "missed, with an error in a change of 2.7% among films, against a bar of 2% and 22% for predicting no change", "least_change_taken_as_resolved": "4%"}, "mean coordination number": {"bar": "missed, with an error in a change of 13% (15% among films), against a bar of 10% and 69% for predicting no change", "least_change_taken_as_resolved": "17%"}}}, "atoms_in_the_cell": {"O": 68, "Si": 25, "Te": 9}, "density_g_per_cm3": 3.265, "youngs_modulus_gpa": 50.529, "mean_coordination": 3.971, "mean_bond_length_angstrom": 1.704, "formation_energy_ev_per_atom": -2.462, "static_dielectric_constant": 5.908, "refractive_index": 1.65, "tauc_gap_ev": 3.925, "bulk_modulus_gpa": 31.306, "shear_modulus_gpa": 20.524, "electronic_dielectric_constant": 2.653, "hse06_gap_between_levels_at_gamma_ev": 3.864, "failures": [], "structure_from_the_learned_potential": {"cubic_cell_side_angstrom": 11.379, "positions_angstrom": {"O": [[5.27, 5.409, 11.125], [10.27, 5.109, 8.337], [1.175, 7.03, 10.719], [6.16, 4.961, 2.095], [2.619, 9.255, 1.034], [0.104, 9.622, 11.066], [3.675, 5.786, 1.799], [4.938, 10.328, 11.325], [3.129, 6.279, 6.03], [6.022, 4.25, 9.072], [1.232, 10.804, 5.912], [2.65, 1.505, 4.138], [6.424, 2.35, 7.369], [4.6, 1.494, 0.216], [3.392, 4.718, 9.432], [4.9, 6.632, 8.682], [2.854, 9.693, 9.712], [4.181, 8.943, 7.613], [9.732, 3.23, 4.118], [9.448, 1.048, 2.576], [5.612, 9.589, 5.535], [5.728, 7.477, 1.321], [4.039, 7.861, 10.723], [5.844, 2.956, 3.772], [8.039, 2.137, 9.348], [2.112, 6.71, 3.656], [2.296, 4.089, 3.477], [10.602, 2.728, 9.413], [4.846, 10.236, 3.036], [7.629, 4.856, 4.294], [2.627, 2.488, 1.561], [1.403, 3.75, 8.139], [1.081, 4.399, 10.682], [0.739, 8.594, 8.37], [1.099, 5.539, 1.632], [2.558, 2.364, 10.211], [9.484, 1.76, 0.18], [0.273, 1.448, 7.293], [7.945, 1.392, 5.144], [4.99, 5.432, 4.299], [9.173, 4.932, 2.21], [9.976, 8.439, 4.581], [6.803, 8.756, 7.743], [1.631, 10.517, 3.204], [9.427, 6.907, 6.644], [7.132, 0.544, 0.192], [0.618, 7.188, 5.749], [9.812, 7.529, 2.136], [2.811, 8.747, 5.06], [10.709, 0.871, 4.866], [5.617, 7.11, 6.114], [0.419, 2.234, 2.899], [10.18, 5.745, 4.504], [7.764, 0.045, 7.785], [5.786, 0.658, 9.387], [10.165, 10.672, 6.915], [5.208, 4.525, 6.642], [8.196, 6.733, 8.879], [10.407, 5.836, 0.133], [6.91, 8.442, 10.367], [9.83, 0.222, 9.394], [8.974, 9.267, 8.843], [7.805, 9.153, 1.329], [7.87, 4.695, 7.227], [7.984, 6.614, 0.496], [6.841, 0.615, 2.692], [7.382, 8.44, 3.845], [2.192, 0.268, 0.239]], "Si": [[9.185, 10.744, 8.183], [2.012, 2.529, 3.075], [10.415, 7.105, 5.37], [5.531, 8.57, 6.815], [11.278, 0.278, 6.253], [4.901, 5.293, 9.578], [9.176, 4.702, 3.816], [2.993, 1.685, 0.229], [5.169, 5.919, 1.24], [2.109, 3.789, 9.62], [5.61, 0.383, 10.986], [2.128, 7.289, 5.157], [9.334, 6.225, 1.263], [6.969, 1.28, 8.468], [10.406, 1.843, 3.635], [6.439, 3.975, 7.546], [9.477, 1.69, 9.962], [6.172, 4.526, 3.648], [8.948, 5.827, 7.759], [4.679, 5.823, 5.844], [0.638, 5.693, 0.112], [7.089, 7.971, 0.522], [2.339, 5.49, 2.659], [3.629, 9.396, 11.113], [7.686, 8.258, 8.969]], "Te": [[3.213, 7.883, 8.905], [11.164, 8.164, 9.838], [7.974, 1.733, 1.492], [2.714, 10.848, 4.705], [11.005, 3.308, 7.65], [8.974, 9.074, 2.986], [6.305, 1.171, 4.462], [1.106, 10.404, 1.229], [5.374, 8.685, 3.803]]}}, "structure_relaxed_by_dft": {"cubic_cell_side_angstrom": 11.433, "positions_angstrom": {"O": [[4.88, 5.108, 11.228], [10.287, 5.175, 8.381], [1.042, 7.228, 11.167], [6.013, 4.671, 2.156], [2.694, 9.667, 1.131], [11.403, 9.745, 0.399], [3.604, 5.698, 1.98], [5.004, 10.71, 11.268], [3.243, 6.289, 6.121], [6.179, 4.415, 9.134], [1.153, 10.842, 5.807], [2.309, 0.932, 3.3], [6.637, 2.491, 7.358], [4.613, 1.861, 11.423], [3.522, 4.636, 9.036], [4.924, 6.789, 9.065], [2.806, 9.922, 9.624], [4.074, 8.902, 7.625], [9.525, 3.096, 4.296], [9.176, 1.144, 2.475], [5.737, 9.672, 5.717], [5.702, 7.156, 1.252], [4.057, 8.369, 10.887], [6.068, 3.21, 4.496], [8.279, 2.205, 9.31], [1.888, 6.282, 3.86], [2.31, 3.724, 3.35], [10.832, 2.735, 9.335], [5.936, 10.615, 3.17], [7.742, 5.166, 4.129], [2.198, 2.441, 1.134], [1.332, 3.854, 7.919], [1.308, 4.722, 10.442], [0.412, 8.848, 8.97], [1.09, 5.269, 1.601], [2.455, 2.439, 9.941], [9.691, 1.764, 0.09], [0.103, 1.552, 6.973], [7.706, 0.877, 4.922], [5.147, 5.676, 4.357], [9.472, 4.72, 2.281], [10.472, 8.242, 4.509], [6.631, 8.895, 8.139], [1.048, 9.917, 3.152], [9.458, 7.001, 6.66], [7.187, 0.764, 0.146], [0.652, 6.913, 6.065], [9.992, 7.31, 2.123], [2.518, 8.566, 5.026], [10.591, 0.634, 4.635], [5.743, 7.201, 6.325], [0.116, 2.307, 2.834], [10.306, 5.559, 4.685], [7.894, 0.108, 7.81], [5.913, 0.909, 9.35], [10.202, 10.67, 6.883], [5.275, 4.653, 6.746], [8.24, 6.847, 8.939], [10.48, 5.625, 0.073], [7.21, 8.434, 10.725], [10.023, 0.226, 9.357], [8.969, 9.367, 8.936], [7.688, 8.659, 1.909], [7.935, 4.844, 7.208], [8.058, 6.337, 0.629], [6.515, 1.696, 2.409], [8.017, 8.847, 4.41], [2.579, 0.213, 11.301]], "Si": [[9.281, 10.787, 8.203], [1.744, 2.328, 2.71], [10.564, 6.955, 5.487], [5.537, 8.662, 6.999], [11.197, 0.253, 6.096], [4.892, 5.279, 9.622], [9.253, 4.637, 3.895], [2.987, 1.789, 11.314], [5.049, 5.662, 1.288], [2.143, 3.901, 9.344], [5.672, 0.701, 10.946], [2.065, 7.029, 5.272], [9.48, 5.992, 1.287], [7.153, 1.4, 8.436], [10.193, 1.788, 3.585], [6.538, 4.096, 7.583], [9.705, 1.708, 9.931], [6.238, 4.61, 3.77], [8.985, 5.949, 7.812], [4.811, 5.943, 5.92], [0.674, 5.675, 0.108], [7.139, 7.683, 0.723], [2.26, 5.228, 2.715], [3.537, 9.993, 11.109], [7.708, 8.354, 9.186]], "Te": [[3.252, 8.057, 9.172], [11.034, 8.36, 10.477], [8.036, 2.092, 1.24], [2.357, 10.415, 4.44], [10.967, 3.413, 7.573], [9.401, 8.921, 3.05], [6.096, 1.23, 4.229], [1.224, 10.846, 1.355], [6.132, 8.981, 3.935]]}}, "run_times": ["melt and quench on the learned potential PET-MAD-S 1.6 (with VASP's single points, to correct its pressure), 6 runs (99 to 102 atoms): 6,871 to 13,885 s each on 4 vCPUs (AMD EPYC).", "r²SCAN+rVV10 relaxation in VASP, 6 runs (99 to 102 atoms): 320 to 1,642 s each on 16 vCPUs (AMD EPYC, Intel Xeon).", "r²SCAN response to a field in VASP, 4 runs (99 to 102 atoms): 843 to 2,171 s each on 16 vCPUs (AMD EPYC, Intel Xeon).", "r²SCAN response to a field in VASP (again, by damped steps, as the Born charges had missed their sum rule), 3 runs (102 atoms): 1,614 to 2,614 s each on 16 vCPUs (AMD EPYC).", "r²SCAN+rVV10 force constants in VASP, 4 runs (99 to 102 atoms): 627 to 770 s each on 16 vCPUs (AMD EPYC, Intel Xeon).", "r²SCAN+rVV10 elastic constants in VASP, 6 runs (99 to 102 atoms): 816 to 1,845 s each on 16 vCPUs (AMD EPYC).", "HSE06 levels in VASP, 4 runs (99 to 102 atoms): 126 to 230 s each on 16 vCPUs (AMD EPYC).", "r²SCAN optical spectrum in VASP, 4 runs (99 to 102 atoms): 569 to 1,023 s each on 16 vCPUs (AMD EPYC, Intel Xeon)."]}